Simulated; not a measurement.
{"formula": "InSn4Te5", "space_group": "R-3m", "property": "optical response and colour of a metal", "method": {"name": "r²SCAN+rVV10", "program": "dft", "known_error": "In our tests on 21 metals, its reflectance near 633 nm missed the measured one by 4 percentage points in the median, but by 19 to 28 in copper, TiN and AuAl₂, and in an earlier test by 38 in VN."}, "notes": ["The spectrum is that of independent particles, without local fields or spin–orbit coupling. The free electrons' damping isn't calculated, but taken as 0.1 eV. The transitions between bands are smeared by 0.1 eV, and their lifetimes, which would smooth peaks and dips, are left out.", "A reflectance is a flat surface's at normal incidence, and the colour is that of its mirror reflection in daylight. They and ε are means over polarisations. The film is free-standing and has that mean ε, and the sunlight is AM1.5G. The sphere is far smaller than the wavelength, and a value for a range is a mean over photon energy. The dip is the lowest clear local minimum from 390 to 750 nm, and its place is only rough.", "The lowest plasmon is taken as the first energy at which ε₁ rises through zero with an ε₂ under 2, or under 5 if that zero is sharp. The strongest peak of energy loss can lie far higher. Over 8 eV ε₁ often grazes zero, so the plasmon can be many eV wide, and another zero could have counted. Its energy hasn't been tested against measurement."], "structure": {"cell": {"a": 4.444, "c": 54.664}, "sites": [["In", "3a", 0, 0, 0], ["Sn", "6c", 0, 0, 0.2003], ["Sn", "6c", 0, 0, 0.3991], ["Te", "3b", 0, 0, 0.5], ["Te", "6c", 0, 0, 0.0999], ["Te", "6c", 0, 0, 0.3002]], "relaxed_in": "r²SCAN+rVV10", "starting_structure": "a calculated one from the Alexandria database"}, "values": {"unscreened_plasma_energy_of_free_electrons_eV": 3.18, "least_unscreened_plasma_energy_over_polarisations_eV": 3.01, "polarisation_of_plasmon_and_onset": "along c", "lowest_plasmon_eV": 14.6, "interband_onset_eV": null, "reflectance_percent": {"450 nm": 66, "550 nm": 74, "633 nm": 73, "650 nm": 73}, "permittivity_at_633_nm": {"ε1": -17, "ε2": 55}, "dip_in_reflectance": {"wavelength_nm": 480, "reflectance_percent": 63}, "interband_ε2": {"0.5 eV": 48, "0.75 eV": 23, "1 eV": 17, "1.25 eV": 29, "1.5 eV": 47, "2 eV": 49, "3 eV": 17, "5 eV": 2.6}, "plasmonic_quality_−ε1/ε2_at_633_nm": 0.31, "colour_CIELAB": {"L*": 88, "a*": 0, "b*": 5, "C*": 5}, "sunlight_absorbed_by_an_opaque_piece_percent": 35, "daylight_through_a_10_nm_film_percent": 12, "width_of_hyperbolic_range_eV": 0.0, "absorption_of_a_small_sphere_in_water_um2_per_um3": {"400 to 700 nm": 8.9, "700 to 1350 nm": 2.0}, "mean_interband_ε2_from_800_to_2500_nm": 31}, "ground_state": {"method": "r²SCAN+rVV10", "program": "dft", "energy_above_hull_meV_per_atom": 17, "magnetic_order": "none"}, "notes_on_the_results": {"notes": ["The free electrons' plasma energy is 3.18 eV (3.0 across c and 3.5 along c). The plasmon is given for light polarised along c, where the crystal conducts best. That polarisation's ε₁ first rises through zero at 0.72 eV, but with an ε₂ of 18 that is too damped to count as a plasmon. The lowest zero that is sharp, or has little loss, is the plasmon at 14.60 eV.", "Up to 8 eV, the mean ε₂ of the transitions between bands has local peaks of 50 at 0.5 eV, 67 at 1.8 eV and 5.3 at 7.1 eV. For light polarised along c, the ε₂ of the transitions between bands is already over 1 at 0.3 eV, the lowest energy that is looked at, so no onset is given. A clear window, in which it stays under 1 just above the plasmon, is looked for only where the plasmon lies under 5 eV.", "Between 0.5 and 5 eV, a small sphere of it in water absorbs with its most prominent peak at 4.94 eV, where its cross-section for each volume is 187 μm² per μm³ and ε is −3.1 + 2.7i. The sphere's plasmon needs ε₁ near −3.5 and a small ε₂.", "From 0.32 eV to 0.63 eV, ε₁ is negative for one polarisation and positive for another. But to count as hyperbolic it has to be larger in size than ε₂ in both, and no such range is 0.05 eV wide. Within that stretch it comes nearest at 0.39 eV, where ε is 20 + 52i across c and −21 + 55i along c."]}, "run_times": {"this_property": ["r²SCAN+rVV10 single point with independent-particle optics (10 atoms, 200 k-points, 159 bands, k·p interpolation between the k-points): 2.0 min on 4 vCPUs (AMD EPYC)."]}}